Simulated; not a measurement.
{"formula": "Pb2(SO4)F2", "space_group": "C2/c", "property": "point defect", "of": {"defect": "F vacancy"}, "method": {"name": "HSE06 supercell at one k-point, with the atoms held where r²SCAN left them after a search in PBEsol, and corrected for its size", "program": "VASP 6.6.1, with our DFT code for the band gap and the permittivities, and pydefect 0.10.1 for the correction", "known_error": "Seven anion vacancies' levels were 0.5 eV from measured ones on average."}, "notes": ["Charges from +1 to −3 were calculated, in a supercell of 54 atoms whose images lie 9.6 Å apart. There, at one mean-value k-point, away from Γ, VASP relaxed 13 defect structures with PBEsol, and then, with r²SCAN, the best at each charge that the defect held. A relaxation stops, often at its first step in the second functional, once it is predicted to gain under 4 meV more in the first or 8 meV in the second, and that gain is counted. One that runs out of steps may have up to 50 meV left. The size correction (after Kumagai and Oba) uses a static permittivity of 20 to 40 by axis.", "A charge more negative than −1 would be unusual for this defect, and isn't counted.", "In such a compound of Pb, HSE06's gap may be too wide as well as too narrow, and the levels' depths err with it.", "The remaining notes are on the crystal's structure and ground state.", "The gap in r²SCAN is typically 20 to 30% too narrow, by our tests.", "With spin–orbit coupling a gap in r²SCAN is usually too narrow, so it needn't be nearer the real one than the gap without."], "caution": "Some of these results are doubtful; see the notes after them.", "values": {"host_band_gap_eV": 5.05, "stable_charges": [1, -1], "further_charges_may_be_stable": true, "transition_levels": [{"charges": "+1/-1", "above_valence_band_eV": 3.39, "below_conduction_band_eV": 1.66}]}, "structure": {"cell": {"a": 14.317, "b": 4.434, "c": 8.643, "beta": 107.91}, "sites": [["Pb", "8f", 0.155, -0.0118, 0.0765], ["S", "4e", 0, 0.5463, 0.25], ["O", "8f", -0.0054, 0.2562, 0.6077], ["O", "8f", 0.0899, 0.3609, 0.2874], ["F", "8f", 0.2471, 0.4677, 0.1209]], "relaxed_in": "r²SCAN", "starting_structure": "a measured one from the Crystallography Open Database"}, "ground_state": {"method": "r²SCAN", "program": "our DFT code", "energy_above_hull_meV_per_atom": 0, "magnetic_order": "none"}, "notes_on_the_results": {"notes": ["VASP then ran HSE06 on five of the defect's structures and on the perfect cell, with the atoms held. Those are the states that were stable in r²SCAN or might become so, and the hybrid hasn't tested any other charge. The valence-band top is the perfect cell's highest level, moved by r²SCAN's step from its k-point to the true top, and the gap of 5.1 eV is HSE06's by our DFT code. These values leave out spin–orbit coupling, which narrows the ground state's gap by 0.52 eV.", "The study in r²SCAN has these doubts. At a charge of −3, but for the move of the conduction-band bottom to HSE06's, electrons are bound hardly more deeply than in the perfect crystal, if at all, and may lie on the host. So that charge isn't counted. Whether a charge more negative than −1 is stable isn't known, since that turns on an energy that this method can't give. The hybrid ran only on its structures, so a level beside a charge of −3 isn't settled here either.", "As the Fermi level rises through the gap, the defect's charge seems to go from +1 to −1, then −3. (+1/−1) lies 3.39 eV above the valence-band top and 1.66 eV below the conduction-band bottom. It takes more than one electron at once (negative U), and there the charge 0 lies 0.15 eV higher. (−1/−3) isn't settled, and came out 4.30 eV above the valence-band top and 0.76 eV below the conduction-band bottom. It takes more than one electron at once (negative U), and there the charge −2 lies 0.11 eV higher.", "Counting from the valence-band top, the study from r²SCAN's energies, in the same gap, has (+1/−1) at 3.33 eV; (−1/−3) at 4.26 eV. Not all of that study's levels are settled.", "At a charge of +1, its 4 nearest Pb (at first 2.47 to 2.63 Å away) move about 0.15 Å outwards, its nearest O (at first 2.82 Å away) moves about 0.05 Å inwards, and its nearest F (at first 2.87 Å away) moves about 0.05 Å inwards. At a charge of −1, its 4 nearest Pb (at first 2.47 to 2.63 Å away) move by up to 0.4 Å inwards, its nearest O (at first 2.82 Å away) moves by under 0.05 Å on average, and its nearest F (at first 2.87 Å away) moves about 0.1 Å outwards. At a charge of −3, its 4 nearest Pb (at first 2.47 to 2.63 Å away) move by 0.1 to 0.8 Å inwards, its nearest O (at first 2.82 Å away) moves about 0.1 Å outwards, and its nearest F (at first 2.87 Å away) moves about 0.1 Å outwards.", "At a charge of −3 the defect has more electrons than its kind usually holds. The extra electrons may be trapped on the host's atoms beside it, and no run shows whether they would be lower if trapped far away."]}, "run_times": {"this_property": ["Our DFT code, r²SCAN single point (18 atoms, 36 k-points): 10 s on 4 vCPUs (AMD EPYC).", "Our DFT code, r²SCAN single point (18 atoms, 144 k-points): 8 s on 16 vCPUs (AMD EPYC).", "Our DFT code, HSE06 single point with band energies (18 atoms, 30 k-points, bands at 3 k-points): 94 s on 16 vCPUs (AMD EPYC).", "Our DFT code, r²SCAN single point with band energies (18 atoms, 80 k-points, bands at 4 k-points): 16 s on 4 vCPUs (AMD EPYC).", "Our DFT code, r²SCAN DFPT Γ-point phonons, permittivity and Born charges with their ground state (18 atoms, 36 k-points, further k-points of its own for the field's response): 27 s on 16 vCPUs (AMD EPYC).", "pydefect, finite-size charge corrections, 18 runs: 2 to 4 s each on 4 vCPUs, summing to 44 s.", "Its runs, timed or not, include those on the perfect crystal, and the semilocal search for the defect's structures."]}}